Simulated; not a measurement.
{"formula": "CaAlTaO5", "space_group": "C2/c", "property": "Seebeck coefficient against doping and temperature", "of": {"carriers": "holes"}, "method": {"name": "Boltzmann equation at a constant relaxation time, on HSE06's bands with spin–orbit coupling, as our own script fitted them to its levels and r²SCAN's", "program": "The DFT code and BoltzTraP2 26.3.1"}, "notes": ["BoltzTraP2 interpolated the bands from 266 k-points that symmetry leaves distinct, and misses further points near the edges by about 1 meV.", "Each mass is that of one parabolic band with as many holes and the same conductivity or Seebeck coefficient.", "The values without an axis are for grains of all orientations side by side. In so low a symmetry the axes are the conductivity's principal ones, which are found anew at each doping and temperature.", "While one sign of carrier conducts, the coefficient depends on how the relaxation time changes with energy, and not on its length. The second set of values has scattering in proportion to the density of states, which in doped crystals missed measurements by more, nearly always falling short, and sometimes had the wrong sign.", "Doping only moves the Fermi level in the static crystal's bands, which is crude at 10²¹ per cm³. Phonon drag and polarons are left out, and whether the crystal can be so doped or so heated isn't calculated.", "The remaining notes are on the crystal's structure and ground state.", "In a wide-gap oxide of Ti, V, Nb, Ta, Mo or W, the gap in r²SCAN is typically 0 to 15% below the measured edge of absorption, by our tests."], "caution": "Some of these results are doubtful; see the notes after them.", "values": {"net_doping_per_cm3": [1e+18, 1e+19, 1e+20, 1e+21], "seebeck_coefficient_microvolt_per_K": {"300 K": [688, 490, 295, 122], "600 K": [774, 576, 379, 188], "900 K": [821, 622, 424, 230]}, "seebeck_coefficient_with_scattering_by_density_of_states_microvolt_per_K": {"300 K": [624, 426, 233, 73], "600 K": [722, 524, 328, 145], "900 K": [776, 578, 380, 189]}, "seebeck_coefficient_by_axis_microvolt_per_K": {"best conducting": {"300 K": [687, 489, 295, 125], "600 K": [772, 574, 376, 184], "900 K": [814, 616, 418, 223]}, "second": {"300 K": [682, 483, 287, 113], "600 K": [775, 577, 379, 193], "900 K": [824, 626, 428, 234]}, "third": {"300 K": [705, 507, 311, 132], "600 K": [781, 583, 385, 190], "900 K": [830, 631, 433, 239]}}, "conductivity_over_relaxation_time_1e18_per_ohm_m_s": {"300 K": [0.0093, 0.093, 0.92, 7.8], "600 K": [0.007, 0.07, 0.69, 6.3], "900 K": [0.0057, 0.057, 0.56, 5.3]}, "conductivity_over_relaxation_time_by_axis_1e18_per_ohm_m_s": {"best conducting": {"300 K": [0.013, 0.13, 1.3, 11], "600 K": [0.0098, 0.098, 0.97, 8.8], "900 K": [0.0078, 0.078, 0.77, 7.2]}, "second": {"300 K": [0.011, 0.11, 1.0, 8.3], "600 K": [0.0077, 0.077, 0.76, 6.9], "900 K": [0.0063, 0.063, 0.63, 5.9]}, "third": {"300 K": [0.0042, 0.042, 0.42, 4.0], "600 K": [0.0035, 0.035, 0.35, 3.2], "900 K": [0.0029, 0.029, 0.29, 2.7]}}, "fermi_level_below_the_valence_band_top_eV": {"300 K": [-0.15, -0.09, -0.02, 0.06], "600 K": [-0.35, -0.23, -0.11, 0.02], "900 K": [-0.58, -0.4, -0.22, -0.03]}, "conductivity_mass_in_electron_masses": {"300 K": [3.0, 3.0, 3.1, 3.6], "600 K": [4.0, 4.0, 4.1, 4.5], "900 K": [5.0, 5.0, 5.0, 5.3]}, "seebeck_mass_in_electron_masses": {"300 K": [4.5, 4.5, 4.5, 4.6], "600 K": [4.4, 4.4, 4.4, 4.3], "900 K": [4.2, 4.2, 4.2, 4.1]}, "highest_power_factor_over_relaxation_time_1e10_W_per_m_K2_s": {"300 K": 12, "600 K": 22, "900 K": 28}, "doping_at_that_power_factor_per_cm3": {"300 K": 6e+20, "600 K": 1e+21, "900 K": 1e+21}, "seebeck_coefficient_at_that_power_factor_microvolt_per_K": {"300 K": 155, "600 K": 188, "900 K": 230}, "gap_of_these_bands_eV": 5.54}, "structure": {"cell": {"a": 6.719, "b": 8.939, "c": 7.368, "beta": 114.4}, "sites": [["Ca", "4e", 0, 0.3325, 0.25], ["Al", "4e", 0, 0.6835, 0.25], ["Ta", "4a", 0, 0, 0], ["O", "4e", 0, 0.0744, 0.25], ["O", "8f", 0.1037, 0.2038, 0.6128], ["O", "8f", 0.1913, 0.4419, 0.9127]], "relaxed_in": "r²SCAN", "starting_structure": "a calculated one from the Materials Project"}, "ground_state": {"method": "r²SCAN", "program": "dft", "energy_above_hull_meV_per_atom": 7, "magnetic_order": "none"}, "notes_on_the_results": {"notes": ["The bands are r²SCAN's, corrected by a fit to HSE06's own levels at 40 k-points. Near the edges the fit misses a point that is left out of it by about 2 meV, on average.", "The bands have a gap of 5.54 eV, against a gap of 4.44 eV in r²SCAN with spin–orbit coupling.", "Within 0.3 eV of their top, the valence bands have maxima at a point near k = (0.32, 0.01, −0.18) (2 valleys), at a point near k = (0.47, 0, −0.48) (2 valleys, 0.19 eV lower), at the zone-boundary point k = (0, 0, 0.5) (one valley, 0.24 eV lower) and at Γ (one valley, 0.25 eV lower). Here k is in the reciprocal axes of the conventional cell. Valleys with a barrier of under 15 meV between them count as one.", "The highest power factor is sought among the dopings of 10¹⁷ to 10²¹ per cm³ that give the coefficient the carriers' own sign, and leave the Fermi level within 0.5 eV of the gap. At 600 and 900 K it is still rising at one of those limits."], "on_the_method": {"known_error": "In our only tests with gaps over 1 eV in r²SCAN, on three oxides and TiCoSb, whose gaps reach 2.2 eV, it fell short of all 14 measured coefficients, typically by a third."}}, "run_times": {"this_property": ["r²SCAN+SOC single point with band energies, 4 runs (16 atoms, 48 k-points): from 13 s (bands at 10 k-points) to 38 s (bands at 115 k-points) on 16 vCPUs (AMD EPYC), summing to 1.9 min.", "Gaussian-process model of a hybrid's correction to the bands, 3 runs: 2 s each on 4 vCPUs (Intel Xeon), summing to 6 s.", "HSE06+SOC single point with band energies, 2 runs (16 atoms, 3×3×3 k-mesh, light settings): 1.9 min (bands at 12 k-points) and 2.3 min (bands at 18 k-points) on 16 vCPUs (AMD EPYC).", "BoltzTraP2, band interpolation and Boltzmann transport (16 atoms, 15 bands, 266 irreducible k-points): 4 s on 4 vCPUs (Intel Xeon).", "BoltzTraP2, band interpolation and search for valleys (16 atoms, 15 bands, 266 irreducible k-points): 2 s on 4 vCPUs (Intel Xeon).", "Together these used 99 vCPU-minutes."]}}